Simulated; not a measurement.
{"material": "amorphous SiO₂/largely crystalline HfO₂ with an oxide layer of 50% Be and 50% Nb, at 10.9×10¹⁴ cations/cm²", "family": "thinner and thicker dipole layers between amorphous silica and largely crystalline hafnia", "design": {"dopant": "Nb", "codopant": "Be", "share": 50, "cations": 12}, "added_cations_1e14_per_cm2": {"Be": 5.44, "Nb": 5.44}, "method": "Learned potentials made this structure. NEP89 quenched the two films, and PET-MAD relaxed them, and then, with every mass set to 25 u, melted the middle of the stack at 5000 K, held it at 3200 K for 4.5 ps, cooled it to 1400 K in 9 ps and then to 100 K, and relaxed it. r²SCAN at 500 eV (PAW, Γ point, dipole correction) then relaxed it for up to 12 steps, towards 0.12 eV/Å. Atoms tagged 0 stayed where the potentials put them, and those tagged 2 moved as one body. The undoped stacks' and crystalline oxides' values were calculated beforehand in the DFT code, with the same PAW files. A threshold shift is the vacuum step of a blank, which is the same stack with a layer of HfO₂, less this stack's. The blank's layer has as many cations as this one. What HSE06 adds to the blank is taken from a blank with eight. No cell was tested for whether bonds still join the silica to the hafnia.", "check_against_measurements": "At this dose the method failed its check. With La, Al and Y, mean shifts from the blank were 0.37 V off, where predicting no shift gives 0.29, though the three came out in the measured order. From the stack with no layer, which wasn't the check's zero, they were 0.20 V off. The measured values were interpolated or scaled from other doses, and the other elements and quantities are unchecked at this one. No measured shift was compared for Be. No measured shift was compared for Nb.", "limits": "There is no silicon channel, gate metal or fixed charge, and the layer was put at the interface by hand. The potentials have no explicit long-range electrostatics. PET-MAD's energies favour large dipoles more than r²SCAN's do, so it probably exaggerates differences between layers. The slab's free faces can set its gap. The melt's height is fixed by an assumed volume for each oxide, which the added thickness mostly repeats.", "note": "This is one small glass. Its step scatters from glass to glass by 0.6 to 1.2 V, depending on the layer, so only the mean of many is a prediction. A state's shares are as the DFT code divides it among the atoms, and another division would give other shares.", "zero_of_the_shifts": "The blank only adds HfO₂ to HfO₂, which should shift nothing, yet its vacuum step lies 0.41 ± 0.05 V from that of the stack with no layer, for an unknown cause. So the zero of these shifts is unsure by about that much, and those from the blank were mostly more negative than the measured ones. This layer's mean shift is negative from the blank and positive from the stack with no layer, so the calculation doesn't show which way it moves a threshold.", "threshold_shift_of_all_cells_V": {"mean": -0.128, "standard_error": 0.07, "cells": 126, "mean_from_the_stack_with_no_layer": 0.292}, "r2SCAN": {"vacuum_step_hafnia_less_silica_eV": -0.76, "slab_gap_eV": 3.212, "highest_filled_state_shares": {"Si": 0.02, "O": 0.94, "Hf": 0.02, "Nb": 0.0, "Be": 0.02}, "lowest_empty_state_shares": {"Si": 0.03, "O": 0.34, "Hf": 0.01, "Nb": 0.62, "Be": 0.0}, "threshold_shift_V": -0.964, "largest_force_left_eV_per_angstrom": 0.112, "dopants": {"Be": {"effective_coordination_number": 3.17, "oxygen_bond_angstrom": 1.584, "share_of_its_oxygens_on_Si": 0.24, "share_of_its_oxygens_on_Hf": 0.47}, "Nb": {"effective_coordination_number": 4.54, "oxygen_bond_angstrom": 1.908, "share_of_its_oxygens_on_Si": 0.2, "share_of_its_oxygens_on_Hf": 0.52}}, "Si_O_Si_bridges": 42, "oxygens_on_one_Si": 12, "O_O_bonds": 0}, "structure_from_the_learned_potentials": {"cell_angstrom": [10.5, 10.5, 30.0], "elements": "Si Si O O Si O O Si O Si Si Si O O O O Si Si O O O O Si O O O O O Si O Si O O O O O Si O Si O Si O O O O O O O O O Si O Si Si Si Si O Si O O O O O Si Si O O O O O O Si O O O O O O Hf O O O O O Hf O O Hf O Hf O O Hf O O O Hf Hf O Hf Hf O O Hf O O O O Hf Hf O Hf Hf Hf O O O O Hf O O O O O O O Hf O Hf Hf O O Hf O O O O Hf Hf Hf O Hf O O O O O O O Nb O Nb O O Nb O O Be O O Be O O Nb Nb Be O O Be O O O Nb O Be O Be", "tags": "100111101110010111010010101001011010100111000111111010001110000100111010112212212112222221111121121222211212222121211112221111112122212121211122111111111111111111111111111111111", "positions_angstrom": [[8.338, 2.598, 11.483], [10.06, 7.42, 6.42], [2.42, 7.739, 7.558], [3.706, 8.172, 9.891], [9.039, 8.219, 17.139], [0.65, 3.557, 9.507], [6.073, 5.754, 10.06], [6.4, 3.985, 6.966], [5.71, 10.476, 10.997], [1.917, 0.656, 12.31], [5.233, 0.547, 15.257], [7.18, 6.887, 6.114], [9.618, 8.591, 7.472], [3.432, 0.12, 12.426], [2.889, 2.609, 8.482], [0.817, 9.318, 9.88], [0.574, 3.781, 11.1], [7.464, 5.047, 9.582], [6.654, 5.325, 6.024], [0.06, 5.305, 11.337], [2.307, 5.9, 5.763], [6.117, 7.909, 5.383], [4.891, 5.137, 11.006], [0.992, 3.598, 6.957], [4.222, 3.999, 10.114], [8.722, 7.001, 5.554], [9.884, 7.862, 11.476], [6.251, 1.048, 8.53], [8.091, 9.01, 7.837], [5.522, 4.602, 12.41], [3.432, 8.661, 8.409], [1.88, 1.05, 10.708], [0.712, 10.037, 12.408], [0.709, 1.144, 8.404], [7.713, 3.906, 10.727], [4.889, 4.062, 7.536], [9.382, 6.365, 11.222], [2.571, 5.163, 8.237], [4.986, 8.916, 6.008], [2.022, 7.941, 11.876], [1.574, 0.162, 9.362], [5.095, 9.693, 16.256], [0.806, 8.001, 5.516], [0.138, 6.085, 7.181], [6.625, 2.439, 6.385], [5.381, 6.004, 19.051], [7.866, 1.286, 10.712], [8.282, 6.05, 12.408], [9.923, 2.703, 11.59], [8.626, 6.156, 9.792], [3.553, 7.722, 11.423], [2.778, 10.134, 8.401], [0.706, 8.768, 11.406], [1.266, 2.675, 8.291], [3.678, 4.028, 8.603], [6.469, 0.862, 6.906], [3.776, 6.148, 11.488], [4.939, 10.056, 12.386], [7.775, 2.934, 13.006], [7.447, 4.266, 8.166], [7.717, 10.283, 6.849], [4.834, 8.659, 7.614], [3.55, 8.438, 5.322], [6.845, 0.316, 9.886], [1.484, 5.181, 7.011], [7.299, 7.582, 7.599], [1.818, 3.553, 12.047], [7.715, 9.535, 9.345], [6.371, 1.508, 15.94], [5.354, 0.035, 5.981], [4.728, 8.44, 12.274], [2.321, 7.546, 5.944], [3.691, 0.93, 18.023], [5.198, 0.59, 20.704], [3.634, 4.362, 24.627], [6.08, 7.856, 24.675], [7.846, 0.947, 21.053], [6.399, 6.104, 22.863], [7.516, 0.856, 23.143], [2.387, 4.584, 20.993], [3.678, 6.101, 22.667], [9.113, 4.293, 16.297], [2.526, 7.77, 20.926], [8.933, 9.604, 22.666], [7.517, 4.355, 23.149], [8.887, 7.856, 24.624], [3.633, 0.857, 24.618], [2.268, 7.853, 23.145], [6.074, 0.852, 24.668], [7.687, 5.76, 16.78], [2.644, 0.934, 20.919], [9.186, 1.776, 15.168], [9.097, 9.559, 20.458], [7.008, 5.406, 14.826], [8.881, 0.858, 24.619], [3.751, 1.13, 15.2], [1.219, 7.797, 19.258], [10.181, 6.104, 24.252], [10.319, 7.92, 20.797], [2.268, 4.355, 23.149], [4.933, 9.602, 24.246], [6.398, 2.606, 22.861], [1.153, 9.605, 22.865], [6.523, 4.251, 19.399], [1.331, 4.634, 17.366], [6.078, 4.351, 24.678], [2.738, 6.094, 18.918], [8.927, 2.609, 22.667], [4.93, 6.103, 24.254], [2.264, 0.856, 23.147], [3.678, 2.612, 22.668], [9.148, 6.075, 20.571], [7.519, 7.854, 23.148], [4.172, 2.389, 20.625], [1.149, 6.104, 22.858], [10.32, 0.632, 20.201], [7.896, 5.924, 18.924], [7.762, 7.7, 20.921], [9.275, 2.458, 20.46], [8.885, 4.362, 24.624], [3.681, 9.602, 22.662], [1.148, 2.605, 22.857], [9.777, 8.707, 18.514], [5.058, 7.853, 20.865], [5.01, 4.279, 20.894], [10.291, 4.274, 20.814], [7.932, 2.49, 16.796], [7.298, 9.723, 19.436], [10.18, 9.603, 24.254], [4.001, 6.077, 20.604], [0.83, 7.852, 24.674], [0.824, 0.856, 24.676], [4.93, 2.604, 24.254], [8.085, 2.833, 18.915], [0.828, 4.352, 24.675], [7.772, 4.38, 21.036], [3.637, 7.855, 24.617], [3.761, 9.537, 20.493], [10.179, 2.605, 24.252], [6.41, 7.845, 19.293], [0.351, 2.728, 19.046], [1.709, 1.123, 18.839], [6.404, 9.603, 22.855], [8.927, 6.106, 22.666], [0.742, 3.936, 14.53], [5.697, 0.014, 13.743], [3.443, 8.246, 14.81], [2.81, 2.917, 19.113], [7.434, 7.869, 17.309], [3.461, 5.599, 17.066], [2.443, 5.859, 15.536], [10.11, 0.511, 16.06], [6.719, 4.13, 17.274], [9.53, 6.706, 16.711], [7.207, 4.735, 13.17], [2.066, 9.638, 19.208], [0.186, 6.004, 19.183], [4.505, 10.147, 17.675], [4.773, 9.082, 18.748], [4.029, 3.891, 17.034], [4.59, 8.227, 15.851], [1.316, 9.955, 15.127], [0.44, 6.818, 14.604], [0.414, 5.197, 15.769], [1.239, 4.374, 19.436], [1.47, 3.101, 13.453], [4.805, 6.846, 16.55], [1.249, 1.232, 16.799], [4.112, 2.541, 17.964], [1.649, 7.877, 17.154], [9.081, 0.907, 17.533], [5.36, 2.632, 18.981], [1.7, 8.079, 15.322], [9.347, 9.218, 15.918], [6.65, 0.367, 20.244], [1.672, 1.569, 13.653], [2.266, 0.833, 15.13]]}, "structure_after_r2SCAN": {"cell_angstrom": [10.5, 10.5, 30.0], "elements": "Si Si O O Si O O Si O Si Si Si O O O O Si Si O O O O Si O O O O O Si O Si O O O O O Si O Si O Si O O O O O O O O O Si O Si Si Si Si O Si O O O O O Si Si O O O O O O Si O O O O O O Hf O O O O O Hf O O Hf O Hf O O Hf O O O Hf Hf O Hf Hf O O Hf O O O O Hf Hf O Hf Hf Hf O O O O Hf O O O O O O O Hf O Hf Hf O O Hf O O O O Hf Hf Hf O Hf O O O O O O O Nb O Nb O O Nb O O Be O O Be O O Nb Nb Be O O Be O O O Nb O Be O Be", "tags": "100111101110010111010010101001011010100111000111111010001110000100111010112212212112222221111121121222211212222121211112221111112122212121211122111111111111111111111111111111111", "positions_angstrom": [[8.381, 2.518, 11.475], [10.06, 7.42, 6.42], [2.42, 7.739, 7.558], [3.69, 8.126, 9.866], [9.263, 7.84, 16.981], [0.66, 3.555, 9.506], [6.104, 5.704, 10.088], [6.4, 3.985, 6.966], [5.706, 10.38, 10.928], [2.012, 0.513, 12.301], [5.431, 0.198, 15.186], [7.18, 6.887, 6.114], [9.618, 8.591, 7.472], [3.492, -0.112, 12.374], [2.889, 2.609, 8.482], [0.816, 9.294, 9.861], [0.613, 3.716, 11.113], [7.491, 4.999, 9.603], [6.654, 5.325, 6.024], [0.089, 5.231, 11.385], [2.307, 5.9, 5.763], [6.117, 7.909, 5.383], [4.905, 5.064, 11.002], [0.992, 3.598, 6.957], [4.271, 3.924, 10.088], [8.722, 7.001, 5.554], [9.912, 7.796, 11.449], [6.251, 1.048, 8.53], [8.091, 9.01, 7.837], [5.509, 4.532, 12.411], [3.432, 8.661, 8.409], [1.948, 0.978, 10.717], [0.732, 9.977, 12.382], [0.709, 1.144, 8.404], [7.745, 3.841, 10.736], [4.889, 4.062, 7.536], [9.412, 6.291, 11.233], [2.571, 5.163, 8.237], [4.986, 8.916, 6.008], [2.037, 7.877, 11.852], [1.573, 0.148, 9.362], [5.303, 9.301, 16.125], [0.806, 8.001, 5.516], [0.138, 6.085, 7.181], [6.625, 2.439, 6.385], [5.61, 5.555, 18.907], [7.87, 1.228, 10.703], [8.288, 5.99, 12.394], [9.966, 2.614, 11.546], [8.68, 6.078, 9.787], [3.557, 7.619, 11.379], [2.778, 10.134, 8.401], [0.723, 8.713, 11.379], [1.266, 2.675, 8.291], [3.678, 4.028, 8.603], [6.469, 0.862, 6.906], [3.724, 6.038, 11.399], [5.012, 9.864, 12.316], [7.83, 2.84, 12.998], [7.447, 4.266, 8.166], [7.717, 10.283, 6.849], [4.834, 8.659, 7.614], [3.55, 8.438, 5.322], [6.849, 0.283, 9.867], [1.484, 5.181, 7.011], [7.299, 7.582, 7.599], [1.886, 3.442, 12.002], [7.735, 9.516, 9.337], [6.608, 1.096, 15.868], [5.354, 0.035, 5.981], [4.814, 8.254, 12.17], [2.321, 7.546, 5.944], [3.911, 0.476, 17.914], [5.42, 0.133, 20.562], [3.863, 3.902, 24.472], [6.308, 7.396, 24.52], [8.063, 0.505, 20.894], [6.628, 5.644, 22.708], [7.745, 0.397, 22.988], [2.618, 4.134, 20.831], [3.907, 5.641, 22.512], [9.312, 3.914, 16.228], [2.747, 7.314, 20.773], [9.162, 9.144, 22.511], [7.745, 3.896, 22.994], [9.116, 7.397, 24.469], [3.862, 0.397, 24.463], [2.496, 7.394, 22.99], [6.303, 0.392, 24.513], [7.913, 5.346, 16.711], [2.86, 0.488, 20.764], [9.374, 1.394, 14.988], [9.31, 9.117, 20.309], [7.103, 5.207, 14.792], [9.11, 0.399, 24.464], [3.968, 0.823, 15.16], [1.436, 7.364, 19.111], [10.41, 5.644, 24.097], [10.539, 7.484, 20.641], [2.496, 3.896, 22.994], [5.161, 9.142, 24.092], [6.627, 2.147, 22.706], [1.382, 9.145, 22.71], [6.736, 3.793, 19.256], [1.558, 4.206, 17.237], [6.307, 3.892, 24.524], [2.968, 5.67, 18.76], [9.155, 2.15, 22.512], [5.159, 5.643, 24.1], [2.493, 0.396, 22.992], [3.906, 2.152, 22.513], [9.379, 5.631, 20.43], [7.748, 7.394, 22.993], [4.39, 1.932, 20.472], [1.377, 5.644, 22.703], [10.54, 0.186, 20.061], [8.127, 5.48, 18.798], [7.986, 7.258, 20.77], [9.497, 2.016, 20.318], [9.114, 3.902, 24.47], [3.909, 9.142, 22.507], [1.376, 2.145, 22.702], [9.998, 8.296, 18.362], [5.28, 7.407, 20.724], [5.23, 3.82, 20.738], [10.52, 3.832, 20.665], [8.184, 2.101, 16.661], [7.507, 9.284, 19.284], [10.409, 9.144, 24.099], [4.229, 5.63, 20.454], [1.058, 7.392, 24.52], [1.052, 0.396, 24.521], [5.158, 2.145, 24.098], [8.315, 2.387, 18.767], [1.057, 3.892, 24.52], [8.004, 3.912, 20.882], [3.866, 7.395, 24.462], [3.974, 9.092, 20.346], [10.407, 2.145, 24.096], [6.616, 7.416, 19.163], [0.576, 2.276, 18.907], [1.922, 0.677, 18.683], [6.632, 9.143, 22.7], [9.156, 5.647, 22.511], [0.733, 3.688, 14.393], [5.848, -0.25, 13.637], [3.713, 7.822, 14.664], [3.032, 2.47, 18.955], [7.67, 7.466, 17.178], [3.69, 5.168, 16.933], [2.645, 5.447, 15.415], [10.345, 0.135, 15.832], [6.929, 3.704, 17.131], [9.765, 6.323, 16.559], [7.23, 4.632, 13.117], [2.278, 9.196, 19.062], [0.407, 5.569, 19.041], [4.731, 9.711, 17.553], [4.978, 8.626, 18.601], [4.258, 3.462, 16.895], [4.826, 7.819, 15.728], [1.589, 9.608, 14.96], [0.688, 6.516, 14.473], [0.625, 4.913, 15.692], [1.457, 3.928, 19.283], [1.589, 2.921, 13.393], [5.006, 6.446, 16.454], [1.518, 0.864, 16.602], [4.327, 2.102, 17.826], [1.849, 7.482, 16.995], [9.413, 0.524, 17.358], [5.592, 2.164, 18.829], [1.96, 7.739, 15.171], [9.587, 8.833, 15.757], [6.865, -0.074, 20.09], [1.855, 1.418, 13.642], [2.473, 0.561, 15.182]]}, "run_times": ["melt and quench of 2 cells with the learned potential PET-MAD, 64 runs (177 atoms): 2,100 to 5,420 s each on 4 vCPUs (AMD EPYC, Intel Xeon).", "r²SCAN relaxation, 127 runs (177 atoms): 115 to 738 s each on 16 vCPUs (AMD EPYC, Intel Xeon).", "HSE06 single point, 4 runs (177 atoms): 435 to 541 s each on 16 vCPUs (AMD EPYC)."]}